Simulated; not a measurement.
{"material": "amorphous SiO₂/largely crystalline HfO₂ with an oxide layer of 75% Zr and 25% Pb", "family": "dipole layers between amorphous silica and largely crystalline hafnia", "design": {"dopant": "Zr", "codopant": "Pb", "share": 25}, "added_cations_1e14_per_cm2": {"Pb": 1.81, "Zr": 5.44}, "method": "Learned potentials made this structure. NEP89 quenched the two films, and PET-MAD relaxed them, and then, with every mass set to 25 u, melted the middle of the stack at 5000 K, held it at 3200 K for 4.5 ps, cooled it to 1400 K in 9 ps and then to 100 K, and relaxed it. r²SCAN at 500 eV (PAW, Γ point, dipole correction) then relaxed it for up to 12 steps, towards 0.12 eV/Å. Atoms tagged 0 stayed where the potentials put them, and those tagged 2 moved as one body. The undoped stacks' and crystalline oxides' values were calculated beforehand in the DFT code, with the same PAW files. A threshold shift is the vacuum step of a blank, which is the same stack with a layer of HfO₂, less this stack's.", "check_against_measurements": "This method missed its check: for six elements, differences between mean shifts were 0.32 V off, where 0.25 was allowed and predicting no change gives 0.44. That supports a large change's direction, and not its size. The other quantities are unchecked. No measured shift was compared for Pb. No measured shift was compared for Zr.", "limits": "There is no silicon channel, gate metal or fixed charge, and the layer was put at the interface by hand. The potentials have no explicit long-range electrostatics. PET-MAD's energies favour large dipoles more than r²SCAN's do, so it probably exaggerates differences between layers. The slab's free faces can set its gap. The melt's height is fixed by an assumed volume for each oxide, which the added thickness mostly repeats.", "note": "This is one small glass. Its step scatters from glass to glass by 0.6 to 1.2 V, depending on the layer, so only the mean of many is a prediction. A state's shares are as the DFT code divides it among the atoms, and another division would give other shares.", "zero_of_the_shifts": "The blank only adds HfO₂ to HfO₂, which should shift nothing, yet its vacuum step lies 0.26 ± 0.05 V from that of the stack with no layer, for an unknown cause. So the zero of these shifts is unsure by about that much, and those from the blank were mostly more negative than the measured ones. This layer's mean shift is negative from the blank and positive from the stack with no layer, so the calculation doesn't show which way it moves a threshold.", "threshold_shift_of_all_cells_V": {"mean": -0.246, "standard_error": 0.059, "cells": 128, "mean_from_the_stack_with_no_layer": 0.019}, "r2SCAN": {"vacuum_step_hafnia_less_silica_eV": -0.923, "slab_gap_eV": 3.835, "highest_filled_state_shares": {"Si": 0.0, "O": 0.75, "Hf": 0.04, "Pb": 0.2, "Zr": 0.01}, "lowest_empty_state_shares": {"Si": 0.0, "O": 0.41, "Hf": 0.26, "Pb": 0.09, "Zr": 0.23}, "threshold_shift_V": -0.943, "largest_force_left_eV_per_angstrom": 0.04, "dopants": {"Pb": {"effective_coordination_number": 4.9, "oxygen_bond_angstrom": 2.445, "share_of_its_oxygens_on_Si": 0.23, "share_of_its_oxygens_on_Hf": 0.69}, "Zr": {"effective_coordination_number": 5.67, "oxygen_bond_angstrom": 2.101, "share_of_its_oxygens_on_Si": 0.27, "share_of_its_oxygens_on_Hf": 0.69}}, "Si_O_Si_bridges": 44, "oxygens_on_one_Si": 8, "O_O_bonds": 0}, "structure_from_the_learned_potentials": {"cell_angstrom": [10.5, 10.5, 29.0], "elements": "Si O O O O Si O Si O O O O O O O O Si O O O O Si Si O Si Si Si Si O O O O O O O O O Si O O O Si Si O O O Si O Si Si Si Si O O Si O O O O O O O Si Si O O Si Si O Si O O O O O O O Hf O O O O O O Hf Hf Hf Hf Hf Hf Hf O O Hf Hf Hf Hf Hf Hf Hf Hf Hf Hf O O O O O Hf O O O Hf O O Hf O O O O O O O O O O O O O Hf O O Hf O O O O O Hf O O O O O O O O Pb Zr O O Zr O O O Zr O Pb O O O Zr Zr Zr O O", "tags": "0000011001100101111111111000100010000001101111100111010010010100111111102211121211121211122221211111122122122111212211122212221222112222111221121111111111111111111111", "positions_angstrom": [[9.438, 1.567, 7.276], [3.667, 6.087, 7.435], [10.252, 8.343, 5.655], [7.912, 2.169, 7.429], [0.241, 3.894, 8.557], [2.37, 5.023, 13.259], [3.362, 3.913, 10.419], [0.986, 3.529, 7.184], [6.335, 0.138, 7.19], [8.153, 5.377, 11.799], [5.276, 10.281, 12.605], [3.45, 8.221, 8.958], [4.907, 9.695, 5.298], [1.357, 2.236, 10.465], [9.073, 8.654, 8.155], [3.043, 0.009, 14.142], [3.124, 5.554, 10.358], [6.109, 2.627, 11.762], [1.757, 5.896, 9.463], [7.167, 1.126, 13.674], [0.972, 5.307, 14.1], [6.788, 6.016, 11.036], [6.122, 2.44, 13.362], [2.728, 5.946, 11.913], [0.239, 5.295, 9.38], [6.342, 1.71, 7.545], [2.511, 9.424, 8.368], [1.383, 8.343, 5.859], [10.139, 9.154, 13.256], [2.467, 2.821, 7.306], [5.47, 8.047, 7.239], [5.261, 2.635, 6.729], [9.542, 3.207, 12.676], [9.355, 0.16, 6.495], [1.267, 4.969, 6.509], [10.402, 2.577, 6.42], [9.43, 6.233, 8.895], [3.481, 10.419, 5.71], [10.253, 1.352, 8.67], [1.78, 10.299, 9.482], [4.486, 6.278, 9.696], [2.72, 5.62, 6.189], [4.003, 0.729, 13.085], [8.304, 3.108, 10.38], [6.084, 2.129, 9.14], [7.071, 8.802, 13.924], [2.605, 2.766, 11.332], [7.583, 8.795, 5.91], [6.082, 9.27, 6.375], [6.661, 3.108, 10.301], [6.845, 10.082, 13.015], [8.812, 7.636, 9.43], [2.229, 6.995, 5.425], [10.317, 0.261, 11.12], [9.071, 9.065, 6.566], [2.196, 9.582, 5.14], [9.779, 0.952, 14.966], [1.453, 8.596, 7.465], [3.56, 4.339, 5.522], [7.305, 7.19, 9.955], [3.37, 10.364, 7.35], [9.57, 8.247, 10.75], [4.518, 7.212, 8.248], [3.714, 2.834, 6.209], [6.95, 3.525, 14.195], [10.434, 4.818, 10.896], [9.524, 9.536, 11.794], [9.104, 4.08, 11.411], [3.381, 1.387, 11.738], [0.665, 0.901, 9.915], [6.306, 4.687, 10.199], [3.457, 1.497, 5.279], [0.315, 9.865, 21.834], [3.82, 2.091, 22.042], [5.705, 5.985, 20.019], [1.455, 0.545, 16.516], [9.101, 3.802, 15.671], [7.318, 0.619, 23.422], [9.865, 6.121, 16.806], [7.314, 9.865, 21.835], [7.031, 0.902, 18.024], [5.507, 3.443, 16.507], [2.185, 8.727, 20.217], [5.566, 7.026, 23.853], [7.485, 4.828, 19.703], [3.818, 0.617, 23.421], [8.81, 2.44, 14.275], [7.283, 10.097, 19.626], [0.33, 4.583, 19.761], [2.066, 8.456, 22.318], [9.067, 3.209, 22.338], [9.065, 4.583, 23.807], [2.068, 1.769, 23.858], [9.024, 7.509, 18.03], [5.567, 8.456, 22.318], [2.198, 7.363, 18.003], [2.137, 2.029, 17.656], [5.576, 2.268, 18.341], [5.619, 7.36, 18.594], [3.737, 4.774, 19.757], [3.724, 10.104, 19.657], [7.316, 5.875, 23.432], [3.816, 5.876, 23.432], [5.502, 8.708, 20.145], [9.066, 7.025, 23.853], [5.565, 9.83, 23.785], [0.571, 3.533, 18.004], [2.064, 4.583, 23.807], [5.568, 3.208, 22.339], [3.841, 8.706, 18.08], [7.223, 6.127, 17.904], [5.388, 0.741, 19.84], [0.316, 5.875, 23.431], [2.09, 3.52, 20.289], [3.815, 4.616, 21.853], [0.317, 0.619, 23.421], [0.416, 8.259, 18.439], [5.447, 5.94, 15.893], [9.002, 8.639, 20.156], [0.316, 4.617, 21.851], [5.566, 4.584, 23.806], [7.317, 4.618, 21.852], [7.396, 3.566, 18.108], [0.317, 2.094, 22.042], [9.069, 9.828, 23.786], [2.065, 7.025, 23.851], [3.653, 3.432, 18.222], [3.817, 7.339, 22.036], [0.316, 7.339, 22.034], [9.067, 8.454, 22.318], [3.969, 0.888, 17.55], [9.221, 0.513, 19.517], [2.068, 3.208, 22.338], [9.068, 1.768, 23.86], [7.316, 7.338, 22.035], [7.319, 2.093, 22.043], [1.887, 0.651, 19.305], [2.076, 5.88, 16.659], [0.32, 9.773, 19.788], [5.57, 1.768, 23.86], [2.068, 9.83, 23.786], [4.053, 6.077, 18.108], [9.253, 5.938, 19.484], [3.812, 9.864, 21.833], [7.612, 6.265, 14.844], [9.077, 3.497, 20.242], [1.909, 8.539, 16.13], [9.05, 1.837, 17.74], [5.864, 7.169, 14.281], [5.936, 6.593, 12.271], [4.767, 8.547, 15.327], [7.11, 4.758, 16.244], [5.554, 3.454, 20.067], [1.891, 5.944, 19.482], [3.614, 5.184, 14.275], [3.457, 9.796, 16.052], [4.684, 2.004, 13.897], [9.448, 6.734, 13.646], [7.951, 10.005, 11.828], [2.186, 3.496, 12.704], [2.218, 3.314, 16.004], [0.544, 4.678, 16.112], [3.816, 4.691, 16.288], [0.242, 9.726, 15.344], [9.435, 8.838, 16.378], [7.237, 8.633, 18.216]]}, "structure_after_r2SCAN": {"cell_angstrom": [10.5, 10.5, 29.0], "elements": "Si O O O O Si O Si O O O O O O O O Si O O O O Si Si O Si Si Si Si O O O O O O O O O Si O O O Si Si O O O Si O Si Si Si Si O O Si O O O O O O O Si Si O O Si Si O Si O O O O O O O Hf O O O O O O Hf Hf Hf Hf Hf Hf Hf O O Hf Hf Hf Hf Hf Hf Hf Hf Hf Hf O O O O O Hf O O O Hf O O Hf O O O O O O O O O O O O O Hf O O Hf O O O O O Hf O O O O O O O O Pb Zr O O Zr O O O Zr O Pb O O O Zr Zr Zr O O", "tags": "0000011001100101111111111000100010000001101111100111010010010100111111102211121211121211122221211111122122122111212211122212221222112222111221121111111111111111111111", "positions_angstrom": [[9.438, 1.567, 7.276], [3.667, 6.087, 7.435], [10.252, 8.343, 5.655], [7.912, 2.169, 7.429], [0.241, 3.894, 8.557], [2.571, 5.064, 13.107], [3.422, 3.902, 10.234], [0.986, 3.529, 7.184], [6.335, 0.138, 7.19], [8.157, 5.348, 11.741], [5.301, 10.114, 12.369], [3.45, 8.221, 8.958], [4.907, 9.695, 5.298], [1.402, 2.266, 10.464], [9.073, 8.654, 8.155], [2.948, -0.163, 13.794], [3.176, 5.539, 10.222], [6.109, 2.583, 11.7], [1.781, 5.889, 9.38], [7.198, 0.92, 13.509], [1.168, 5.287, 13.905], [6.824, 5.963, 10.952], [6.14, 2.226, 13.263], [2.832, 5.965, 11.761], [0.252, 5.307, 9.363], [6.342, 1.71, 7.545], [2.511, 9.424, 8.368], [1.383, 8.343, 5.859], [10.238, 9.23, 13.093], [2.467, 2.821, 7.306], [5.47, 8.047, 7.239], [5.261, 2.635, 6.729], [9.646, 3.188, 12.62], [9.355, 0.16, 6.495], [1.267, 4.969, 6.509], [10.402, 2.577, 6.42], [9.43, 6.233, 8.895], [3.481, 10.419, 5.71], [10.253, 1.352, 8.67], [1.79, 10.317, 9.473], [4.552, 6.269, 9.63], [2.72, 5.62, 6.189], [4.016, 0.554, 12.841], [8.349, 3.078, 10.382], [6.1, 2.084, 9.134], [7.104, 8.579, 13.676], [2.746, 2.759, 11.205], [7.583, 8.795, 5.91], [6.082, 9.27, 6.375], [6.712, 3.078, 10.262], [6.86, 9.894, 12.814], [8.83, 7.632, 9.412], [2.229, 6.995, 5.425], [10.3, 0.329, 11.07], [9.071, 9.065, 6.566], [2.196, 9.582, 5.14], [9.819, 0.885, 14.927], [1.453, 8.596, 7.465], [3.56, 4.339, 5.522], [7.332, 7.199, 9.936], [3.37, 10.364, 7.35], [9.688, 8.237, 10.657], [4.518, 7.212, 8.248], [3.714, 2.834, 6.209], [6.977, 3.291, 14.114], [10.479, 4.834, 10.877], [9.571, 9.528, 11.652], [9.148, 4.094, 11.392], [3.51, 1.349, 11.517], [0.695, 0.943, 9.897], [6.36, 4.646, 10.08], [3.457, 1.497, 5.279], [0.432, 9.718, 21.482], [3.936, 1.944, 21.69], [5.825, 5.852, 19.614], [1.656, 0.569, 16.174], [9.155, 3.662, 15.479], [7.434, 0.472, 23.071], [9.81, 6.037, 16.314], [7.43, 9.718, 21.484], [7.14, 0.821, 17.71], [5.534, 3.484, 16.238], [2.307, 8.582, 19.818], [5.682, 6.879, 23.502], [7.622, 4.736, 19.38], [3.934, 0.47, 23.069], [8.84, 2.297, 14.105], [7.378, 9.961, 19.281], [0.464, 4.491, 19.438], [2.183, 8.309, 21.966], [9.183, 3.062, 21.986], [9.181, 4.436, 23.455], [2.184, 1.622, 23.506], [9.118, 7.412, 17.67], [5.683, 8.309, 21.966], [2.296, 7.372, 17.813], [2.263, 2.023, 17.39], [5.687, 2.175, 18.058], [5.75, 7.213, 18.148], [3.824, 4.71, 19.478], [3.868, 10.005, 19.329], [7.432, 5.728, 23.081], [3.932, 5.729, 23.08], [5.625, 8.571, 19.758], [9.182, 6.878, 23.501], [5.681, 9.683, 23.433], [0.695, 3.477, 17.668], [2.181, 4.436, 23.455], [5.684, 3.06, 21.987], [3.982, 8.678, 17.72], [7.411, 6.025, 17.63], [5.515, 0.632, 19.55], [0.432, 5.728, 23.079], [2.202, 3.359, 19.931], [3.931, 4.468, 21.501], [0.434, 0.472, 23.069], [0.465, 8.212, 18.079], [5.495, 6.111, 15.975], [9.093, 8.488, 19.805], [0.432, 4.47, 21.5], [5.682, 4.437, 23.455], [7.433, 4.47, 21.5], [7.455, 3.464, 17.82], [0.433, 1.947, 21.691], [9.186, 9.681, 23.434], [2.182, 6.878, 23.5], [3.761, 3.418, 17.932], [3.933, 7.192, 21.684], [0.432, 7.192, 21.683], [9.183, 8.307, 21.966], [4.097, 0.871, 17.287], [9.294, 0.387, 19.278], [2.185, 3.061, 21.986], [9.184, 1.621, 23.508], [7.432, 7.191, 21.683], [7.435, 1.946, 21.692], [1.983, 0.526, 18.958], [2.046, 5.835, 16.506], [0.4, 9.692, 19.455], [5.686, 1.621, 23.508], [2.184, 9.683, 23.435], [4.028, 6.076, 17.927], [9.422, 5.818, 19.097], [3.928, 9.717, 21.481], [7.444, 6.034, 14.514], [9.198, 3.369, 19.879], [2.018, 8.526, 15.924], [9.181, 1.832, 17.558], [5.703, 7.026, 14.075], [5.848, 6.496, 12.097], [4.802, 8.593, 14.972], [7.176, 4.661, 15.979], [5.651, 3.321, 19.777], [1.973, 5.862, 19.277], [3.835, 5.396, 14.108], [3.534, 9.806, 15.794], [4.721, 1.721, 13.798], [9.384, 6.955, 13.967], [7.973, 9.891, 11.637], [2.538, 3.5, 12.623], [2.374, 3.322, 15.717], [0.631, 4.594, 15.775], [3.87, 4.755, 16.144], [0.423, 9.728, 15.031], [9.581, 8.618, 15.884], [7.365, 8.545, 17.811]]}, "run_times": ["melt and quench of 2 cells with the learned potential PET-MAD, 64 runs (166 atoms): 2,293 to 5,320 s each on 4 vCPUs (AMD EPYC, Intel Xeon).", "r²SCAN relaxation, 128 runs (166 atoms): 128 to 1,080 s each on 16 vCPUs (AMD EPYC, Intel Xeon).", "HSE06 single point, 4 runs (166 atoms): 468 to 737 s each on 16 vCPUs (AMD EPYC, Intel Xeon)."]}